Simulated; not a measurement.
{"formula": "P4S3", "space_group": "Pnma", "property": "an error bar on a formation energy", "method": {"name": "BEEF-vdW's ensemble, starting from the crystal as relaxed in r²SCAN+rVV10", "program": "VASP 6.6.1", "settings": {"compare": "elements"}, "run_in": "BEEF-vdW", "as_run": ["Energies in BEEF-vdW, by VASP. Each spread is one standard deviation over its ensemble of functionals, with the structures and densities held.", "The crystal was relaxed again in BEEF-vdW, and its volume grew by 23.7%."], "by_quantity": ["formation energy: BEEF-vdW, with its ensemble's spread"], "in_general": "The crystal, its elements and competing phases are relaxed in BEEF-vdW, which has an ensemble of variants (Wellendorff et al., 2012). All variants are GGAs with the same dispersion, so their spread misses shared errors. Of our 124 nonmagnetic compounds, 65% had a measured enthalpy within one spread. BEEF-vdW's formation enthalpies averaged 0.18 eV per atom too shallow for insulators, 0.12 for carbides, nitrides and borides, and about right for intermetallics. VASP gives the energies, their parts, forces and stresses, and ASE makes the ensemble's members from the parts. Our own scripts step the structures to their minima, take differences between phases, and work out the members' spread and shares."}, "notes": ["Energies in BEEF-vdW, by VASP. Each spread is one standard deviation over its ensemble of functionals, with the structures and densities held.", "It wasn't set against any competing phase."], "caution": "Some of these results are doubtful; see the notes after them.", "structure": {"cell": {"a": 10.435, "b": 9.567, "c": 13.736}, "sites": [["P", "4c", 0.0192, 0.25, 0.0055], ["P", "4c", 0.078, 0.25, 0.2414], ["P", "4c", 0.2124, 0.25, 0.6807], ["P", "4c", 0.4655, 0.25, 0.9695], ["P", "8d", 0.0477, 0.1331, 0.7471], ["P", "8d", 0.2327, 0.1326, 0.1623], ["S", "4c", 0.1677, 0.25, 0.5314], ["S", "4c", 0.4257, 0.25, 0.358], ["S", "8d", 0.067, 0.5813, 0.3728], ["S", "8d", 0.1479, 0.0823, 0.0287]], "relaxed_in": "r²SCAN+rVV10", "starting_structure": "a calculated one from the Materials Project"}, "values": {"formation_energy_in_BEEF-vdW_in_eV_per_atom": "-0.173 (relaxed again to an a axis 9% longer than its ground state's)", "spread_of_the_formation_energy_over_BEEF-vdW's_ensemble_in_eV_per_atom": "0.041 (relaxed again to an a axis 9% longer than its ground state's)"}, "notes_on_the_results": {"notes": ["The crystal was relaxed again in BEEF-vdW, and its volume grew by 23.7%.", "Formation energy: −0.173 eV per atom, with a spread of 0.041, from black P (space group Cmce; measured enthalpies usually start from red P or else from white P, which lies higher) and orthorhombic S₈ (space group Fddd).", "In BEEF-vdW the crystal relaxed again to an a axis 9% longer than its ground state's. So a difference from a value for the ground state's structure may be partly the structure's."], "on_the_method": {"uncertainty_of_the_calculation": {"formation energy": "0.04 eV per atom"}}}, "run_times": {"this_calculation": ["VASP, BEEF-vdW single point (56 atoms, 4 k-points, light settings): 2.7 min on 32 vCPUs (AMD EPYC).", "The learned potential PET-OMat, finite-difference Hessian to precondition DFT's relaxation, 3 runs (56 atoms): 14 to 17 s each on 4 vCPUs, summing to 46 s.", "VASP, BEEF-vdW relaxation, 3 runs (56 atoms): from 14 min (4 k-points, 3 steps) to 40 min (4 k-points, 11 steps) on 32 vCPUs (AMD EPYC), summing to 77 min.", "VASP, BEEF-vdW single point with its error ensemble, 2 runs: 2.8 min (32 atoms, 32 k-points) and 6.0 min (56 atoms, 3×3×3 k-mesh) on 32 vCPUs (AMD EPYC).", "VASP, BEEF-vdW single point with its error ensemble (4 atoms, 216 k-points): 27 s on 16 vCPUs (AMD EPYC).", "Together these used 47 vCPU-hours."]}}